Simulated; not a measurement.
{"formula": "Cr3Sb(PO4)6", "space_group": "P1", "property": "electric field gradients and quadrupole couplings", "method": {"name": "r²SCAN+U (U = 1 eV on Cr)", "program": "dft", "known_error": "In our tests on 74 crystals, none a known magnet or with a U, 83 quadrupole couplings lay typically 10% from the measured ones, but small ones can be far off, and in four salts with nearly degenerate d orbitals Fe's Mössbauer splittings were mostly 1.6 to 3 times too large."}, "notes": ["The gradients are for atoms at rest. Vzz is the tensor's principal value of largest size. A coupling is the size of eQVzz/h, for the isotope's tabulated quadrupole moment Q (Stone, IAEA, INDC(NDS)-0833, 2021). A site's number counts its element's sites in the structure's order.", "Spin–orbit coupling is left out, which can move the gradients at and beside Sb. In our tests it moved some heavy elements' by next to nothing, and Bi's in Bi₂Se₃ by over half.", "The gradients are those of the magnetic state, whose order, uneven filling of the orbitals or slight distortion can give a site a gradient or an asymmetry that the structure's symmetry forbids. Where it makes a site's atoms differ, the largest is given. An NQR line leaves out the hyperfine field of that order, which would split it.", "The remaining notes are on the crystal's structure and ground state.", "r²SCAN+U can choose the wrong magnetic order, or give one to a crystal that really has none.", "With a U, an order of the d orbitals can distort a crystal far more than it really does."], "caution": "Some of these results are doubtful; see the notes after them.", "values": {"sites": {"Cr1": {"Vzz_1e21_V_per_m2": -6.95, "asymmetry": 0.6, "isotope": "53Cr", "quadrupole_coupling_size_MHz": 25.2, "highest_NQR_line_MHz": 13.3}, "Cr2": {"Vzz_1e21_V_per_m2": 5.81, "asymmetry": 0.21, "isotope": "53Cr", "quadrupole_coupling_size_MHz": 21.1, "highest_NQR_line_MHz": 10.6}, "Cr3": {"Vzz_1e21_V_per_m2": -6.59, "asymmetry": 0.18, "isotope": "53Cr", "quadrupole_coupling_size_MHz": 23.9, "highest_NQR_line_MHz": 12.0}, "Sb": {"Vzz_1e21_V_per_m2": 1.44, "asymmetry": 0.97, "Vzz_axis": "towards a neighbouring O", "isotope": "121Sb", "quadrupole_coupling_size_MHz": 19.0, "highest_NQR_line_MHz": 5.04}, "P1": {"Vzz_1e21_V_per_m2": -1.69, "asymmetry": 0.86}, "P2": {"Vzz_1e21_V_per_m2": 1.77, "asymmetry": 0.35}, "P3": {"Vzz_1e21_V_per_m2": -2.09, "asymmetry": 0.23}, "P4": {"Vzz_1e21_V_per_m2": -2.06, "asymmetry": 0.95}, "P5": {"Vzz_1e21_V_per_m2": -2.08, "asymmetry": 0.46}, "P6": {"Vzz_1e21_V_per_m2": -1.85, "asymmetry": 0.41}, "O1": {"Vzz_1e21_V_per_m2": 9.66, "asymmetry": 0.38, "isotope": "17O", "quadrupole_coupling_size_MHz": 5.98, "highest_NQR_line_MHz": 1.75}, "O2": {"Vzz_1e21_V_per_m2": 10.2, "asymmetry": 0.25, "isotope": "17O", "quadrupole_coupling_size_MHz": 6.33, "highest_NQR_line_MHz": 1.88}, "O3": {"Vzz_1e21_V_per_m2": 10.6, "asymmetry": 0.16, "isotope": "17O", "quadrupole_coupling_size_MHz": 6.53, "highest_NQR_line_MHz": 1.95}, "O4": {"Vzz_1e21_V_per_m2": 9.86, "asymmetry": 0.45, "isotope": "17O", "quadrupole_coupling_size_MHz": 6.1, "highest_NQR_line_MHz": 1.77}, "O5": {"Vzz_1e21_V_per_m2": 10.1, "asymmetry": 0.33, "isotope": "17O", "quadrupole_coupling_size_MHz": 6.23, "highest_NQR_line_MHz": 1.83}, "O6": {"Vzz_1e21_V_per_m2": 10.1, "asymmetry": 0.77, "isotope": "17O", "quadrupole_coupling_size_MHz": 6.26, "highest_NQR_line_MHz": 1.72}, "O7": {"Vzz_1e21_V_per_m2": 10.3, "asymmetry": 0.65, "isotope": "17O", "quadrupole_coupling_size_MHz": 6.35, "highest_NQR_line_MHz": 1.78}, "O8": {"Vzz_1e21_V_per_m2": 10.1, "asymmetry": 0.36, "isotope": "17O", "quadrupole_coupling_size_MHz": 6.26, "highest_NQR_line_MHz": 1.83}, "O9": {"Vzz_1e21_V_per_m2": 10.0, "asymmetry": 0.42, "isotope": "17O", "quadrupole_coupling_size_MHz": 6.21, "highest_NQR_line_MHz": 1.8}, "O10": {"Vzz_1e21_V_per_m2": 9.81, "asymmetry": 0.09, "isotope": "17O", "quadrupole_coupling_size_MHz": 6.08, "highest_NQR_line_MHz": 1.82}, "O11": {"Vzz_1e21_V_per_m2": 9.63, "asymmetry": 0.1, "isotope": "17O", "quadrupole_coupling_size_MHz": 5.96, "highest_NQR_line_MHz": 1.79}, "O12": {"Vzz_1e21_V_per_m2": 12.5, "asymmetry": 0.38, "isotope": "17O", "quadrupole_coupling_size_MHz": 7.72, "highest_NQR_line_MHz": 2.25}, "O13": {"Vzz_1e21_V_per_m2": 13.6, "asymmetry": 0.34, "isotope": "17O", "quadrupole_coupling_size_MHz": 8.39, "highest_NQR_line_MHz": 2.46}, "O14": {"Vzz_1e21_V_per_m2": 10.2, "asymmetry": 0.6, "isotope": "17O", "quadrupole_coupling_size_MHz": 6.3, "highest_NQR_line_MHz": 1.78}, "O15": {"Vzz_1e21_V_per_m2": 12.7, "asymmetry": 0.4, "isotope": "17O", "quadrupole_coupling_size_MHz": 7.89, "highest_NQR_line_MHz": 2.3}, "O16": {"Vzz_1e21_V_per_m2": 10.2, "asymmetry": 0.47, "isotope": "17O", "quadrupole_coupling_size_MHz": 6.29, "highest_NQR_line_MHz": 1.81}, "O17": {"Vzz_1e21_V_per_m2": 10.4, "asymmetry": 0.22, "isotope": "17O", "quadrupole_coupling_size_MHz": 6.42, "highest_NQR_line_MHz": 1.91}, "O18": {"Vzz_1e21_V_per_m2": 10.5, "asymmetry": 0.26, "isotope": "17O", "quadrupole_coupling_size_MHz": 6.5, "highest_NQR_line_MHz": 1.92}, "O19": {"Vzz_1e21_V_per_m2": 9.78, "asymmetry": 0.42, "isotope": "17O", "quadrupole_coupling_size_MHz": 6.05, "highest_NQR_line_MHz": 1.76}, "O20": {"Vzz_1e21_V_per_m2": 13.6, "asymmetry": 0.38, "isotope": "17O", "quadrupole_coupling_size_MHz": 8.4, "highest_NQR_line_MHz": 2.45}, "O21": {"Vzz_1e21_V_per_m2": 10.1, "asymmetry": 0.0, "isotope": "17O", "quadrupole_coupling_size_MHz": 6.27, "highest_NQR_line_MHz": 1.88}, "O22": {"Vzz_1e21_V_per_m2": 12.3, "asymmetry": 0.44, "isotope": "17O", "quadrupole_coupling_size_MHz": 7.59, "highest_NQR_line_MHz": 2.2}, "O23": {"Vzz_1e21_V_per_m2": 13.6, "asymmetry": 0.37, "isotope": "17O", "quadrupole_coupling_size_MHz": 8.4, "highest_NQR_line_MHz": 2.45}, "O24": {"Vzz_1e21_V_per_m2": 10.1, "asymmetry": 0.51, "isotope": "17O", "quadrupole_coupling_size_MHz": 6.24, "highest_NQR_line_MHz": 1.79}}}, "structure": {"cell": {"a": 8.202, "b": 8.21, "c": 8.653, "alpha": 61.77, "beta": 61.89, "gamma": 60.07}, "sites": [["Cr", "1a", 0, 0, 0], ["Cr", "1a", 0.213, 0.2155, 0.3613], ["Cr", "1a", 0.4929, 0.4958, 0.5169], ["Sb", "1a", 0.7094, 0.7089, 0.8754], ["P", "1a", 0.1113, 0.3819, 0.6902], ["P", "1a", 0.3198, 0.8935, 0.1872], ["P", "1a", 0.3801, 0.8196, 0.6893], ["P", "1a", 0.6032, 0.3166, 0.1926], ["P", "1a", 0.8191, 0.1121, 0.6883], ["P", "1a", 0.8899, 0.6037, 0.1904], ["O", "1a", 0.0914, 0.4556, 0.217], ["O", "1a", 0.1281, 0.1895, 0.8488], ["O", "1a", 0.1663, 0.3512, 0.5097], ["O", "1a", 0.1789, 0.874, 0.1336], ["O", "1a", 0.1882, 0.832, 0.8465], ["O", "1a", 0.24, 0.0936, 0.2121], ["O", "1a", 0.2515, 0.467, 0.6683], ["O", "1a", 0.3481, 0.7322, 0.3656], ["O", "1a", 0.3477, 0.9805, 0.5087], ["O", "1a", 0.4564, 0.2414, 0.2101], ["O", "1a", 0.4686, 0.6166, 0.6645], ["O", "1a", 0.5203, 0.8821, 0.0295], ["O", "1a", 0.5356, 0.8455, 0.7213], ["O", "1a", 0.55, 0.3512, 0.3724], ["O", "1a", 0.5741, 0.517, 0.034], ["O", "1a", 0.6144, 0.2491, 0.6751], ["O", "1a", 0.7291, 0.5499, 0.3651], ["O", "1a", 0.8126, 0.1703, 0.1507], ["O", "1a", 0.8447, 0.1287, 0.8449], ["O", "1a", 0.8478, 0.8972, 0.7221], ["O", "1a", 0.871, 0.813, 0.1493], ["O", "1a", 0.8853, 0.5743, 0.0284], ["O", "1a", 0.8976, 0.5376, 0.7211], ["O", "1a", 0.9768, 0.1652, 0.5069]], "relaxed_in": "r²SCAN+U (U = 1 eV on Cr)", "starting_structure": "a calculated one from the Materials Project"}, "ground_state": {"method": "r²SCAN+U", "program": "dft", "energy_above_hull_meV_per_atom": 48, "magnetic_order": "ferromagnetic"}, "notes_on_the_results": {"notes": ["By Löwdin's projections, Sb's p orbital along the axis of Vzz holds 0.55 electrons, and the two across it 0.55 each on average. These counts move charge from anions to cations, so they compare only between sites with like neighbours, and to about 0.03 electron. In our tests an imbalance of under 0.2 electron followed the gradient poorly.", "Where the asymmetry is near 1, Vzz's sign and axis say little.", "The remaining notes are on the crystal's structure and ground state.", "The crystal's relaxation moved far from the starting structure.", "The crystal's relaxation began in space group R3 with 34 atoms in the primitive cell, and didn't keep that symmetry.", "The electrons with a U may settle in several states, and this is the lowest that a search found in this cell.", "In our tests on oxides of tetravalent or pentavalent Cr, so narrow a gap in r²SCAN with a U was typically a quarter of HSE06's. So it may be several times too narrow, though the only one that we could set against measurement was too wide."]}, "run_times": {"this_property": ["r²SCAN+U single point with electric field gradients (34 atoms, 120 k-points, spin-polarised): 2.4 min on 16 vCPUs (AMD EPYC).", "r²SCAN+U single point (34 atoms, 120 k-points, spin-polarised): 3.1 min on 16 vCPUs (AMD EPYC).", "Together these used 89 vCPU-minutes."]}}